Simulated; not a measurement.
{"formula": "La3AlVS7", "space_group": "P6_3", "property": "refractive index and optical absorption", "method": {"name": "r²SCAN by independent particles, moved to HSE06's gap, without excitons, local fields, phonons or spin–orbit coupling", "program": "dft", "known_error": "We have no test on magnets, and in our tests on 54 other crystals with direct gaps over 1.2 eV, it missed the refractive index measured below the gap by 3% on average."}, "notes": ["In a magnet one shift for all transitions is crude, and those within an ion's own shell, which colour many such crystals, are missing. r²SCAN misplaces the f levels of La, so the transitions from or to them are unreliable.", "HSE06 can open a false gap in a magnetic chalcogenide, pnictide or intermetallic compound of V, Cr, Fe, Co or Ni that is really a metal, or make a real gap far too wide: in one of our tests three times the measured one.", "The onsets share the error of HSE06's gap. In our tests on 44 magnetic insulators of 3d metals, HSE06 missed the measured gap, mostly an edge of absorption, by 0.7 eV on average, and was usually too wide.", "The remaining notes are on the crystal's structure and ground state.", "r²SCAN can choose the wrong magnetic order, or give one to a crystal that really has none."], "caution": "The crystal's structure or ground state is in some doubt; see the notes after the results.", "structure": {"cell": {"a": 10.169, "c": 6.151}, "sites": [["La", "6c", 0.1444, 0.3754, 0], ["Al", "2b", "1/3", "2/3", 0.4223], ["V", "2a", 0, 0, 0.3134], ["S", "2b", "1/3", "2/3", 0.7834], ["S", "6c", 0.0896, 0.2273, 0.5657], ["S", "6c", 0.1006, 0.5795, 0.2786]], "relaxed_in": "r²SCAN", "starting_structure": "a calculated one from the Materials Project"}, "values": {"refractive_index_at_long_wavelengths": 2.44, "electronic_permittivity": 5.97, "refractive_index_at_589_nm": 2.58, "refractive_index_at_589_nm_by_polarisation": {"across c": 2.57, "along c": 2.6}, "birefringence_at_long_wavelengths": 0.005, "birefringence_at_589_nm": 0.023, "abbe_number": null, "onset_of_direct_absorption_at_1_per_μm_eV": 2.88, "onset_above_band_gap_eV": 0.3, "onset_of_direct_absorption_at_10_per_μm_eV": 3.31, "direct_absorption_at_589_nm_per_μm": 0, "efficiency_of_an_ideal_solar_cell_0.5_μm_thick_by_direct_absorption_percent": 7.0}, "ground_state": {"method": "r²SCAN", "program": "dft", "energy_above_hull_meV_per_atom": 0, "magnetic_order": "antiferromagnetic"}, "notes_on_the_results": {"notes": ["Every transition is moved up by 1.02 eV, which makes the least direct gap 2.58 eV, as in HSE06. That is also its band gap.", "The transition across r²SCAN's least direct gap, at L, is forbidden or nearly so: its Kane energy 2|p|²/m is under 0.01 eV. The first transition at that point whose mean Kane energy is 1 eV or more lies 2.61 eV higher.", "Direct absorption that is under 1 per μm, but can still matter in a thick piece, begins at the least direct gap of 2.58 eV.", "Up to 10 eV, the mean ε₂, smoothed, has peaks of 2.2 at 3.6 eV and 9.4 at 7.3 eV.", "The mean index rises by 0.1390 from 656 to 486 nm, for an Abbe number of 11.4, which doesn't count, since the crystal absorbs at or near those wavelengths.", "Sunlight (AM1.5G) offers 5.3 mA/cm² above the band gap of 2.58 eV, of which a film 500 nm thick on a mirror, with no reflection at its front, absorbs 3.3. With only the radiative loss of a perfect absorber with that gap, a film's efficiency would be 7.0%.", "The remaining notes are on the crystal's structure and ground state.", "Without a U, the gap in r²SCAN of a compound with moments on an open d shell can be several times too narrow."]}, "run_times": {"this_property": ["HSE06 single point with band energies (24 atoms, 16 k-points, bands at 3 k-points, spin-polarised): 7.5 min on 16 vCPUs (AMD EPYC).", "r²SCAN single point with independent-particle optics, 2 runs (24 atoms, 96 k-points, spin-polarised): 84 s (1 k-point for the optics, 123 empty bands) and 53 min (184 empty bands) on 16 vCPUs (AMD EPYC).", "Together these used 17 vCPU-hours."]}}